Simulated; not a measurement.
{"what": "the N 1s and O 1s XPS lines at a defect", "defect": "La in place of Ti", "place": "1.0 Å from the electrode's outer plane at interface 1", "stack": "monoclinic HfO₂(010) between TiN(001) electrodes", "series": ["XPS lines: The electrode's outermost Ti site at interface 1, in a stack of monoclinic HfO₂(010) between TiN(001) electrodes, by what takes it"], "model": "The clean cell has 288 atoms and an area of 107 Å², with sides of 10.6 and 10.7 Å. It repeats the electrode and the oxide with no vacuum, so it's a shorted capacitor with two interfaces, whose outer planes of metal are 21.5 Å apart. The electrode is 5 atomic planes of rock-salt TiN(001). It's strained by +2.5% and −3.0% in the plane, to fit the oxide, which has r²SCAN's lattice. The oxide has its exact formula, with no further oxygen for the electrode. From interface 1 to 2, its planes of 8 cations have 12, 12, 16, 16, 16, 16, 13 and 11 O atoms before, between and after them. The electrode has drawn O outwards, so that the oxide's outer layers are rebuilt and have O vacancies of their own. The learned potential PET-MAD annealed its faces from 2200 K, with springs that kept the electrode whole and the layers from mixing. r²SCAN took the lowest of 3 such stacks, tried 14 local disturbances on it (none of the last round lowered it by over 0.06 eV), and relaxed its atoms and period. It is one model, and a real interface has many structures. ", "method": "XPS binding energies by ΔSCF in VASP 6.6.1, with plane waves to 420 eV and PAW potentials, in the meta-GGA r²SCAN, the meta-GGA LAK and the GGA PBEsol, each self-consistent. A binding energy is the total energy with one core electron taken from one atom, less the ground state's, with the atoms held. The valence electrons relax about the hole. The hole is spherical and has no spin, and the other core electrons are frozen, so there are no multiplets, spin–orbit splittings, satellites or widths. The structures were relaxed beforehand in our DFT code's r²SCAN. The runs have the one k-point (¼, ¼, 0), 0.2 eV of Gaussian smearing and no spin. The electron goes to the Fermi level, so the cell stays neutral. The hole's periodic images are removed by this study's own model of a Gaussian charge between grounded plates, with the oxide's calculated optical permittivity. The metal's electrons screen the hole, partly on its own atom, whose gain is counted in the bands within about 1 eV of the Fermi level. Holes are made only in the metal and within about 5.5 Å of it, since in so small a cell a further one and its images can pull the oxide's conduction band down to the Fermi level. The defect has the lowest form that a search found near its site, from starts that were built by rule or proposed by learned potentials. It's named as it was built, and its bonds show what it became. Only a few of the added and near atoms have a hole. Most near ones were picked for a bond to an added atom or for the largest change of their potential in our DFT code, so they aren't typical. The Fermi level sets its charge. Its own images are removed by that model too, with the static permittivity and a charge that is fitted to the far atoms' levels. The PAW files are Hf_sv_GW, La, N, O and Ti_sv. Where mixing didn't settle, a run went on by direct minimisation, and any error from FEXCP is that first try's.", "known_errors": "Against measurements, this study's HSE06 values (r²SCAN's at metals) were off on average by 0.32 eV (28.4%) in 55 shifts of atoms at interfaces or defects (with the right sign in 50 of the 51 of 0.3 eV or more), 0.33 eV (12.1%) in 16 shifts between layers (with the right sign in 16 of the 16 of 0.3 eV or more) and 0.42 eV (42% of a typical shift of 1 eV) in 38 lines counted from another element's or from a metal's Fermi level. Our marks are 25% with nine right signs in ten for each of the first two groups, and 0.5 eV for the third. By those, the first misses. Without GeO₂'s values, whose miss led us to change Ge's PAW file, the first group was 0.29 eV (26.6%) off, and the first misses. 49 more measured values have no calculated one. A measured peak's assignment to a bonding is itself often inferred, and some were measured on another shell, as Ga's and Ge's 3d. Of the shifts in the first two groups, O's 12 were 0.50 eV (32.1%) off. As a test of the frozen core, HSE06's shifts between gas molecules were set against all-electron ΔSCF in PySCF: N 1s was, on average over 5 shifts, 0.07 eV (2%) off; O 1s was, on average over 15 shifts, 0.02 eV (1%) off. The oxide's binding energies include this model's interface dipole, and are probably too high: against 18 measurements, such stacks' barriers for electrons in our DFT code's HSE06 were 0.8 eV off on average (25%) with oxidised interfaces and 1.3 eV (42%) with stoichiometric ones, mostly too low. In r²SCAN, in two stacks on Ru, a 4 × 4 mesh of k-points lowered the metal's line by 0.12 to 0.13 eV, which can be most of a metal atom's shift, and six of the oxide's by up to 0.06 eV (6% of a shift of 1 eV). In four stacks, twice the area moved eight of the oxide's lines by −0.07 to +0.12 eV. It raised most those whose hole draws part of an electron into the oxide, as happens where the barrier is low. ", "notes": ["With the defect, 4 bonds beyond the defect's own atoms have formed or broken, so the changes include a rearrangement of the stack.", "The electrode has drawn O outwards, so that the oxide's outer layers are rebuilt and have O vacancies of their own. ", "No hole was made on La, as in tests that pulled its empty 4f shell under the filled levels, and didn't converge."], "conventions": "A shift is positive where the binding energy is higher, and counts from a layer's mean line in the clean stack: N 1s from that of the electrode and O 1s from that of the monoclinic HfO₂(010). A mean line is that of the layer's regular inner atoms, with their mean initial state and the mean screening of up to three of them. In the oxide they are those 3 to 5.5 Å from the metal, which screens them more than it would a thick film, and so unevenly that this zero is uncertain by a few tenths of an eV. A shift's initial-state part is that of the core's Kohn–Sham level in the ground state, and its final-state part is the rest, which comes from how the hole is screened. Each binding energy is calculated as a difference from the same line in a gas, and put on an absolute scale by the measured N 1s at 405.56 eV in NH₃ (as given in Huang, J. Chem. Theory Comput., 20, 7990, 2024) and O 1s at 539.9 eV in H₂O (as given in Huang, J. Chem. Theory Comput., 20, 7990, 2024). A shift uses no measured value. Bader charges are our DFT code's, in r²SCAN, without the hole. Atoms keep their numbers in the clean stack. A depth counts from the plane that divides two layers, which an interface's own atoms can lie on either side of. Added atoms follow the last. A change is an atom's binding energy with the defect, less its own in the clean stack. Places in Å count from the defect's centre, with z across the layers.", "mean_lines_of_the_clean_stack": [{"line": "N 1s", "layer": "electrode", "inner_atoms": 12, "of_which_a_hole_counts_in_the_mean": 1, "shift_eV": "the zero", "N 1s binding energy from the Fermi level, eV": {"r²SCAN": 397.03, "LAK": 396.97, "PBEsol": 397.26}, "standard_deviation_of_their_initial_state_shifts_in_PBEsol_eV": 0.03}, {"line": "O 1s", "layer": "monoclinic HfO₂(010)", "inner_atoms": 25, "of_which_a_hole_counts_in_the_mean": 3, "shift_eV": "the zero", "O 1s binding energy from the Fermi level, eV": {"r²SCAN": 531.34, "LAK": 531.37, "PBEsol": 531.31}, "standard_deviation_of_their_initial_state_shifts_in_PBEsol_eV": 0.31, "part of the line that is screening by the other layers, in the continuum model, eV": -0.27}], "the_same_atoms_in_the_clean_stack": [{"atom": "N102", "place": "in the electrode's outer plane at interface 1", "bonds_angstrom": {"Ti118": 2.034, "Ti113": 2.077, "Ti114": 2.085, "Ti87": 2.132, "Ti105": 2.137}, "bader_charge": -1.74, "N 1s shift, eV": {"r²SCAN": -0.22, "LAK": -0.24, "PBEsol": -0.21}, "parts_of_PBEsol's_shift_eV": {"initial_state": -0.17, "final_state": -0.04}, "N 1s binding energy from the Fermi level, eV": {"r²SCAN": 396.81, "LAK": 396.73, "PBEsol": 397.05}}, {"atom": "O123", "place": "2.2 Å into the monoclinic HfO₂(010) from the electrode's outer plane at interface 1", "bonds_angstrom": {"Ti113": 2.05, "Hf129": 2.053, "Hf136": 2.162}, "bond_angles_degrees": [104, 111, 118], "bader_charge": -1.32, "O 1s shift, eV": {"r²SCAN": -1.01, "LAK": -1.01, "PBEsol": -0.96}, "parts_of_PBEsol's_shift_eV": {"initial_state": -0.64, "final_state": -0.32}, "O 1s binding energy from the Fermi level, eV": {"r²SCAN": 530.33, "LAK": 530.35, "PBEsol": 530.36}, "its_gain_of_electrons_with_the_hole_in_r²SCAN": -0.01}, {"atom": "N109", "place": "in the electrode's outer plane at interface 1", "bonds_angstrom": {"Ti103": 2.036, "Ti113": 2.071, "Ti120": 2.088, "Ti114": 2.12, "Ti94": 2.132}, "bader_charge": -1.71, "N 1s shift, eV": {"r²SCAN": -0.36, "LAK": -0.36, "PBEsol": -0.35}, "parts_of_PBEsol's_shift_eV": {"initial_state": -0.3, "final_state": -0.05}, "N 1s binding energy from the Fermi level, eV": {"r²SCAN": 396.68, "LAK": 396.61, "PBEsol": 396.91}}], "with_the_defect": [{"place": "1.0 Å outside the electrode's outer plane at interface 1", "new_bonds_angstrom": {"N81–La289": 3.17, "N101–La289": 2.52, "N102–La289": 2.52, "N108–La289": 2.36, "N109–La289": 2.36, "O123–Hf155": 2.09, "O123–La289": 2.29, "O125–La289": 3.14, "O126–La289": 3.14, "O128–La289": 3.03, "Hf134–O137": 2.42}, "broken_bonds_angstrom": {"N101–Hf129": 3.13, "O125–Hf129": 2.9}, "atoms_with_a_hole": [{"atom": "N102", "which": "bonded to the added La", "place": "in the electrode's outer plane at interface 1", "bonds_angstrom": {"Ti118": 2.051, "Ti87": 2.063, "Ti114": 2.075, "Ti105": 2.096, "La289": 2.515}, "bader_charge": -1.69, "N 1s shift, eV": {"r²SCAN": -0.65, "LAK": -0.69, "PBEsol": -0.62}, "parts_of_PBEsol's_shift_eV": {"initial_state": -0.59, "final_state": -0.03}, "N 1s binding energy from the Fermi level, eV": {"r²SCAN": 396.38, "LAK": 396.27, "PBEsol": 396.64}, "change_eV": {"r²SCAN": -0.43, "LAK": -0.45, "PBEsol": -0.41}, "parts_of_PBEsol's_change_eV": {"initial_state": -0.41, "final_state": 0.0}}, {"atom": "O123", "which": "bonded to the added La", "place": "3.2 Å into the monoclinic HfO₂(010) from the electrode's outer plane at interface 1", "bonds_angstrom": {"Hf155": 2.095, "Hf129": 2.277, "La289": 2.293, "Hf136": 2.453}, "bader_charge": -1.35, "O 1s shift, eV": {"r²SCAN": -0.53, "LAK": -0.6, "PBEsol": -0.49}, "parts_of_PBEsol's_shift_eV": {"initial_state": -0.36, "final_state": -0.13}, "O 1s binding energy from the Fermi level, eV": {"r²SCAN": 530.8, "LAK": 530.77, "PBEsol": 530.82}, "its_gain_of_electrons_with_the_hole_in_r²SCAN": 0.0, "change_eV": {"r²SCAN": 0.48, "LAK": 0.42, "PBEsol": 0.46}, "parts_of_PBEsol's_change_eV": {"initial_state": 0.28, "final_state": 0.18}}, {"atom": "N109", "which": "bonded to the added La", "place": "in the electrode's outer plane at interface 1", "bonds_angstrom": {"Ti103": 1.973, "Ti94": 2.06, "Ti120": 2.147, "Ti114": 2.234, "La289": 2.357}, "bader_charge": -1.69, "N 1s shift, eV": {"r²SCAN": -0.78, "LAK": -0.8, "PBEsol": -0.76}, "parts_of_PBEsol's_shift_eV": {"initial_state": -0.76, "final_state": 0.0}, "N 1s binding energy from the Fermi level, eV": {"r²SCAN": 396.26, "LAK": 396.17, "PBEsol": 396.5}, "change_eV": {"r²SCAN": -0.42, "LAK": -0.43, "PBEsol": -0.41}, "parts_of_PBEsol's_change_eV": {"initial_state": -0.46, "final_state": 0.05}}], "near_atoms_angstrom": {"La289": [0.0, 0.0, 0.0], "O123": [-0.37, 0.35, 2.23], "N109": [-0.38, -2.06, -1.08], "N108": [2.07, -0.29, -1.1], "N102": [-2.21, 0.57, -1.05], "N101": [0.21, 2.32, -0.95], "O128": [-2.39, -1.55, 1.03], "Ti112": [2.27, 1.84, -1.09], "Ti120": [1.75, -2.33, -1.12], "Ti114": [-2.53, -1.48, -1.1], "O125": [2.25, 1.88, 1.12], "O126": [-1.99, 2.22, 1.01], "N81": [-0.09, 0.17, -3.16], "O139": [1.91, -2.33, 1.05], "Hf129": [-0.37, 2.63, 2.11], "Ti105": [-1.85, 2.63, -1.09], "Hf136": [-2.81, 0.1, 2.1]}, "PBEsol's initial-state changes of the near atoms' lines, with no hole, eV": {"O123 1s": 0.28, "N109 1s": -0.46, "N108 1s": -0.42, "N102 1s": -0.41, "N101 1s": -0.37, "O128 1s": 0.36, "Ti112 2p": -0.08, "Ti120 2p": -0.11, "Ti114 2p": -0.07, "O125 1s": -0.08, "O126 1s": 0.34, "N81 1s": -0.3, "O139 1s": 0.11, "Hf129 4f": 0.17, "Ti105 2p": -0.03, "Hf136 4f": 0.08}}], "agreement_of_the_functionals_on_the_changes": {"margin": 0.1, "all methods": {"on_each_atom's_sign": {"agree": 3, "disagree": 0}, "on_each_pair's_order": {"agree": 2, "disagree": 0, "too_close_to_tell": 1}}, "LAK against r²SCAN": {"on_each_atom's_sign": {"agree": 3, "disagree": 0}, "on_each_pair's_order": {"agree": 2, "disagree": 0, "too_close_to_tell": 1}, "mean_difference": -0.03, "mean_absolute_difference_as_percent_of_the_mean_size": 6.8, "mean_absolute_difference_in_changes_between_atoms_as_percent_of_their_mean_size": 5.5}, "PBEsol against r²SCAN": {"on_each_atom's_sign": {"agree": 3, "disagree": 0}, "on_each_pair's_order": {"agree": 2, "disagree": 0, "too_close_to_tell": 1}, "mean_difference": 0.00333, "mean_absolute_difference_as_percent_of_the_mean_size": 3.8, "mean_absolute_difference_in_changes_between_atoms_as_percent_of_their_mean_size": 4.4}}, "median minutes for one hole on 32 CPUs, with each functional starting from the last one's orbitals": {"PBEsol": 11.9, "r²SCAN": 10.2, "LAK": 15.5}, "run_times": ["single points of the ground state in VASP, in PBEsol, then r²SCAN, then LAK, 2 runs (288 atoms): 3,078 to 6,211 s each on 32 vCPUs (AMD EPYC).", "single points with a core hole in VASP, in PBEsol, then r²SCAN, then LAK, 10 runs (288 atoms): 1,408 to 4,925 s each on 32 vCPUs (AMD EPYC, Intel Xeon)."]}